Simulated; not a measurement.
{"formula": "SrNi2Si2", "space_group": "Fddd", "property": "electric field gradients and quadrupole couplings", "method": {"name": "r²SCAN", "program": "our DFT code", "known_error": "In our tests on 74 crystals, 83 quadrupole couplings of various elements lay typically 10% from the measured ones, and within 25% four times in five, though small ones can be far off."}, "notes": ["The gradients are for atoms at rest. Vzz is the tensor's principal value of largest size. A coupling is the size of eQVzz/h, for the isotope's tabulated quadrupole moment Q (Stone, IAEA, INDC(NDS)-0833, 2021).", "The gradient at Ni is less sure than the known error says. In our repeats of gradients over 0.3 × 10²¹ V/m² that passed our other checks, our DFT code's and VASP's sizes differed by over a quarter at 17 of 48 sites of Ni and 12 of 44 of Ir, against 4% of all others."], "caution": "Some of these results are doubtful; see the notes after them.", "structure": {"origin_choice": 2, "cell": {"a": 5.819, "b": 10.117, "c": 11.754}, "sites": [["Sr", "8a", 0.125, 0.125, 0.125], ["Ni", "16g", 0.125, 0.125, 0.5103], ["Si", "16f", 0.125, 0.444, 0.125]], "relaxed_in": "r²SCAN", "starting_structure": "a calculated one from the Alexandria database"}, "values": {"sites": {"Sr": {"Vzz_1e21_V_per_m2": -2.98, "asymmetry": 0.98, "isotope": "87Sr", "quadrupole_coupling_size_MHz": 22.0, "highest_NQR_line_MHz": 3.36}, "Ni": {"Vzz_1e21_V_per_m2": 0.77, "asymmetry": 0.21, "Vzz_axis": "along b", "isotope": "61Ni", "quadrupole_coupling_size_MHz": 3.02, "highest_NQR_line_MHz": 1.52}, "Si": {"Vzz_1e21_V_per_m2": 5.31, "asymmetry": 0.38}}}, "ground_state": {"method": "r²SCAN", "program": "our DFT code", "energy_above_hull_meV_per_atom": 34, "magnetic_order": "none"}, "notes_on_the_results": {"notes": ["By Löwdin's projections, Ni's d orbitals hold 8.88 electrons, and dxy + dx²−y² − (dxz + dyz)/2 − dz² is +0.01, with z along the axis of Vzz. These counts move charge from anions to cations, so they compare only between sites with like neighbours, and to about 0.03 electron. A positive imbalance makes Vzz more positive, but uneven p orbitals, which aren't counted, often outweigh it.", "At Sr and Si, a coarser mesh of k-points may change the gradient by up to a quarter, or by 0.04 × 10²¹ V/m² where it is small.", "Where the asymmetry is near 1, Vzz's sign and axis say little.", "The remaining notes are on the crystal's structure and ground state.", "The crystal lies 34 meV per atom above another structure of this formula, one built by analogy with a form of BaNi₂Si₂, in space group Cmcm."]}, "run_times": {"this_property": ["Our DFT code, r²SCAN single point with electric field gradients, 2 runs (10 atoms): 10 s (1,215 k-points) and 35 s (2,592 k-points) on 16 vCPUs.", "Our DFT code, r²SCAN single point (10 atoms, 500 k-points): 46 s on 4 vCPUs (Intel Xeon).", "Together these used 15 vCPU-minutes."]}}